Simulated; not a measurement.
{"formula": "Co5RhO8", "space_group": "R-3m", "property": "electric field gradients and quadrupole couplings", "method": {"name": "r²SCAN+U (U = 2.3 eV on Co)", "program": "dft", "known_error": "In our tests on 74 crystals, none a known magnet or with a U, 83 quadrupole couplings lay typically 10% from the measured ones, but small ones can be far off, and in four salts with nearly degenerate d orbitals Fe's Mössbauer splittings were mostly 1.6 to 3 times too large."}, "notes": ["The gradients are for atoms at rest. Vzz is the tensor's principal value of largest size. A coupling is the size of eQVzz/h, for the isotope's tabulated quadrupole moment Q (Stone, IAEA, INDC(NDS)-0833, 2021). A site's number counts its element's sites in the structure's order.", "The gradients are those of the magnetic state, whose order, uneven filling of the orbitals or slight distortion can give a site a gradient or an asymmetry that the structure's symmetry forbids. Where it makes a site's atoms differ, the largest is given. An NQR line leaves out the hyperfine field of that order, which would split it.", "The remaining notes are on the crystal's structure and ground state.", "In our tests on oxides, the gap in r²SCAN with a U missed measured ones by 0.5 eV on average, and was about as often too wide as too narrow.", "r²SCAN+U can choose the wrong magnetic order, or give one to a crystal that really has none."], "caution": "The crystal's structure or ground state is in some doubt; see the notes after the results.", "values": {"sites": {"Co1": {"Vzz_1e21_V_per_m2": 2.0, "asymmetry": 0.0, "Vzz_axis": "along c (towards a neighbouring O)", "isotope": "59Co", "quadrupole_coupling_size_MHz": 20.3, "highest_NQR_line_MHz": 4.35}, "Co2": {"Vzz_1e21_V_per_m2": -1.04, "asymmetry": 0.53, "Vzz_axis": "at 44° to its shortest bond (to O)", "isotope": "59Co", "quadrupole_coupling_size_MHz": 10.6, "highest_NQR_line_MHz": 2.2}, "Rh": {"Vzz_1e21_V_per_m2": -0.154, "asymmetry": 0.0}, "O1": {"Vzz_1e21_V_per_m2": 0.56, "asymmetry": 0.0, "isotope": "17O", "quadrupole_coupling_size_MHz": 0.346, "highest_NQR_line_MHz": 0.104}, "O2": {"Vzz_1e21_V_per_m2": 0.78, "asymmetry": 0.12, "isotope": "17O", "quadrupole_coupling_size_MHz": 0.481, "highest_NQR_line_MHz": 0.144}}}, "structure": {"cell": {"a": 5.742, "c": 14.481}, "sites": [["Co", "6c", 0, 0, 0.3736], ["Co", "9d", 0.5, 0, 0.5], ["Rh", "3a", 0, 0, 0], ["O", "6c", 0, 0, 0.2366], ["O", "18h", 0.152, 0.848, 0.0929]], "relaxed_in": "r²SCAN+U (U = 2.3 eV on Co)", "starting_structure": "a guess, made by putting other elements into another crystal's structure, and relaxing or resizing it with learned potentials"}, "ground_state": {"method": "r²SCAN+U", "program": "dft", "energy_above_hull_meV_per_atom": 3, "magnetic_order": "antiferromagnetic"}, "notes_on_the_results": {"notes": ["By Löwdin's projections, Co1's d orbitals hold 7.25 electrons, and dxy + dx²−y² − (dxz + dyz)/2 − dz² is +0.12, with z along the axis of Vzz; Co2's d orbitals hold 7.26 electrons, and dxy + dx²−y² − (dxz + dyz)/2 − dz² is +0.03, with z along the axis of Vzz. These counts move charge from anions to cations, so they compare only between sites with like neighbours, and to about 0.03 electron. A positive imbalance makes Vzz more positive, but uneven p orbitals, which aren't counted, often outweigh it.", "The remaining notes are on the crystal's structure and ground state.", "The electrons with a U may settle in several states, and this is the lowest that a search found in this cell."]}, "run_times": {"this_property": ["r²SCAN+U single point with electric field gradients (28 atoms, 200 k-points, spin-polarised): 50 s on 16 vCPUs (AMD EPYC).", "r²SCAN+U single point (28 atoms, 200 k-points, spin-polarised): 59 s on 16 vCPUs (AMD EPYC).", "Together these used 29 vCPU-minutes."]}}